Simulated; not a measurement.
{"formula": "Ge2OF2", "space_group": "C2/m", "property": "Seebeck coefficient against doping and temperature", "of": {"carriers": "holes"}, "method": {"name": "Boltzmann equation at a constant relaxation time, on r²SCAN's bands with spin–orbit coupling and without rVV10", "program": "The DFT code and BoltzTraP2 26.3.1", "known_error": "In our only tests with gaps over 1 eV in r²SCAN, on three oxides and TiCoSb, whose gaps reach 2.2 eV, it fell short of all 14 measured coefficients, typically by a third."}, "notes": ["BoltzTraP2 interpolated the bands from 432 k-points that symmetry leaves distinct, and misses further points near the edges by about 1 meV.", "Each mass is that of one parabolic band with as many holes and the same conductivity or Seebeck coefficient.", "The values without an axis are for grains of all orientations side by side. In so low a symmetry the axes are the conductivity's principal ones, which are found anew at each doping and temperature.", "While one sign of carrier conducts, the coefficient depends on how the relaxation time changes with energy, and not on its length. The second set of values has scattering in proportion to the density of states, which in doped crystals missed measurements by more, nearly always falling short, and sometimes had the wrong sign.", "Doping only moves the Fermi level in the static crystal's bands, which is crude at 10²¹ per cm³. Phonon drag and polarons are left out, and whether the crystal can be so doped or so heated isn't calculated.", "The remaining notes are on the crystal's structure and ground state.", "The gap in r²SCAN+rVV10 is typically 20 to 30% too narrow, by our tests."], "caution": "Some of these results are doubtful; see the notes after them.", "values": {"net_doping_per_cm3": [1e+18, 1e+19, 1e+20, 1e+21], "seebeck_coefficient_microvolt_per_K": {"300 K": [624, 426, 238, 92], "600 K": [722, 524, 327, 143], "900 K": [766, 568, 370, 177]}, "seebeck_coefficient_with_scattering_by_density_of_states_microvolt_per_K": {"300 K": [547, 350, 164, 62], "600 K": [660, 462, 269, 112], "900 K": [720, 522, 326, 146]}, "seebeck_coefficient_by_axis_microvolt_per_K": {"best conducting": {"300 K": [610, 413, 224, 79], "600 K": [704, 506, 310, 129], "900 K": [749, 551, 353, 162]}, "second": {"300 K": [622, 424, 235, 89], "600 K": [719, 521, 325, 144], "900 K": [769, 571, 374, 184]}, "third": {"300 K": [704, 506, 315, 128], "600 K": [773, 574, 375, 171], "900 K": [798, 599, 400, 198]}}, "conductivity_over_relaxation_time_1e18_per_ohm_m_s": {"300 K": [0.025, 0.25, 2.4, 19], "600 K": [0.02, 0.2, 2.0, 18], "900 K": [0.017, 0.17, 1.7, 16]}, "conductivity_over_relaxation_time_by_axis_1e18_per_ohm_m_s": {"best conducting": {"300 K": [0.045, 0.45, 4.2, 30], "600 K": [0.032, 0.32, 3.1, 25], "900 K": [0.025, 0.25, 2.5, 22]}, "second": {"300 K": [0.021, 0.21, 2.0, 16], "600 K": [0.017, 0.17, 1.6, 14], "900 K": [0.014, 0.14, 1.4, 13]}, "third": {"300 K": [0.0082, 0.082, 0.89, 13], "600 K": [0.012, 0.12, 1.2, 13], "900 K": [0.012, 0.12, 1.2, 12]}}, "fermi_level_below_the_valence_band_top_eV": {"300 K": [-0.12, -0.06, 0.0, 0.11], "600 K": [-0.31, -0.19, -0.07, 0.08], "900 K": [-0.51, -0.34, -0.15, 0.05]}, "conductivity_mass_in_electron_masses": {"300 K": [1.1, 1.1, 1.2, 1.5], "600 K": [1.4, 1.4, 1.4, 1.6], "900 K": [1.6, 1.6, 1.6, 1.8]}, "seebeck_mass_in_electron_masses": {"300 K": [2.7, 2.8, 2.9, 3.3], "600 K": [2.9, 2.9, 2.9, 2.9], "900 K": [2.8, 2.8, 2.7, 2.6]}, "highest_power_factor_over_relaxation_time_1e10_W_per_m_K2_s": {"300 K": 18, "600 K": 37, "900 K": 49}, "doping_at_that_power_factor_per_cm3": {"300 K": 5e+20, "600 K": 7e+20, "900 K": 1e+21}, "seebeck_coefficient_at_that_power_factor_microvolt_per_K": {"300 K": 129, "600 K": 167, "900 K": 177}, "gap_of_these_bands_eV": 3.53}, "structure": {"cell": {"a": 8.697, "b": 7.783, "c": 4.743, "beta": 100.43}, "sites": [["Ge", "4g", 0, 0.1899, 0], ["Ge", "4i", 0.2772, 0, 0.5178], ["O", "4i", 0.1092, 0, 0.2015], ["F", "8j", 0.1729, 0.1713, 0.7011]], "relaxed_in": "r²SCAN+rVV10", "starting_structure": "a calculated one from the Alexandria database"}, "ground_state": {"method": "r²SCAN+rVV10", "program": "dft", "energy_above_hull_meV_per_atom": 71, "magnetic_order": "none"}, "notes_on_the_results": {"notes": ["The bands have a gap of 3.53 eV, against a gap of 3.54 eV without spin–orbit coupling.", "Within 0.3 eV of their top, the valence bands have maxima at a point near k = (0.21, 0.01, −0.23) (2 valleys). Here k is in the reciprocal axes of the conventional cell. Valleys with a barrier of under 15 meV between them count as one.", "The highest power factor is sought among the dopings of 10¹⁷ to 10²¹ per cm³ that give the coefficient the carriers' own sign, and leave the Fermi level within 0.5 eV of the gap. At 900 K it is still rising at one of those limits."]}, "run_times": {"this_property": ["r²SCAN single point, 2 runs (10 atoms): 8 s (60 k-points) and 15 s (256 k-points) on 4 vCPUs (AMD EPYC).", "r²SCAN single point with band energies, 3 runs (10 atoms, 60 k-points): from 13 s (bands at 65 k-points) to 20 s (bands at 130 k-points) on 4 vCPUs (AMD EPYC), summing to 48 s.", "r²SCAN+SOC single point with band energies, 3 runs (10 atoms, 60 k-points): from 12 s (bands at 78 k-points) to 25 s (bands at 306 k-points) on 16 vCPUs, summing to 52 s.", "BoltzTraP2, band interpolation and Boltzmann transport (10 atoms, 7 bands, 432 irreducible k-points): 6 s on 4 vCPUs (Intel Xeon).", "BoltzTraP2, band interpolation and search for valleys (10 atoms, 7 bands, 432 irreducible k-points): 4 s on 4 vCPUs (Intel Xeon).", "Together these used 19 vCPU-minutes."]}}